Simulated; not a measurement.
{"formula": "Fr5NaI6", "space_group": "C2/m", "property": "electric field gradients and quadrupole couplings", "method": {"name": "r²SCAN+rVV10", "program": "dft", "known_error": "In our tests on 74 crystals, 83 quadrupole couplings of various elements lay typically 10% from the measured ones, and within 25% four times in five, though small ones can be far off."}, "notes": ["The gradients are for atoms at rest. Vzz is the tensor's principal value of largest size. A coupling is the size of eQVzz/h, for the isotope's tabulated quadrupole moment Q (Stone, IAEA, INDC(NDS)-0833, 2021). A site's number counts its element's sites in the structure's order.", "Spin–orbit coupling is left out, which can move the gradients at and beside I. In our tests it moved some heavy elements' by next to nothing, and Bi's in Bi₂Se₃ by over half.", "We haven't compared a gradient at Fr1, Fr2 and Fr3 with measurement, so the known error doesn't cover it.", "The remaining notes are on the crystal's structure and ground state.", "Nearly all the compounds of Fr from which the hull is built are copies of like elements' compounds, so a missing competing phase is likelier than usual.", "The gap of a halide in r²SCAN+rVV10 is typically 25 to 35% too narrow, by our tests.", "With spin–orbit coupling a gap in r²SCAN+rVV10 is usually too narrow, so it needn't be nearer the real one than the gap without."], "values": {"sites": {"Fr1": {"Vzz_1e21_V_per_m2": -15.5, "asymmetry": 0.22}, "Fr2": {"Vzz_1e21_V_per_m2": -6.82, "asymmetry": 0.62}, "Fr3": {"Vzz_1e21_V_per_m2": 8.5, "asymmetry": 0.31}, "Na": {"Vzz_1e21_V_per_m2": 0.191, "asymmetry": 0.05, "isotope": "23Na", "quadrupole_coupling_size_MHz": 0.481, "highest_NQR_line_MHz": 0.241}, "I1": {"Vzz_1e21_V_per_m2": 4.72, "asymmetry": 0.59, "Vzz_axis": "towards a neighbouring Na", "isotope": "127I", "quadrupole_coupling_size_MHz": 78.6, "highest_NQR_line_MHz": 22.3}, "I2": {"Vzz_1e21_V_per_m2": 5.5, "asymmetry": 0.35, "Vzz_axis": "towards a neighbouring Na", "isotope": "127I", "quadrupole_coupling_size_MHz": 91.5, "highest_NQR_line_MHz": 26.8}}}, "structure": {"cell": {"a": 9.367, "b": 16.018, "c": 9.244, "beta": 109.62}, "sites": [["Fr", "2a", 0, 0, 0], ["Fr", "4g", 0, 0.3196, 0], ["Fr", "4h", 0, 0.1619, 0.5], ["Na", "2d", 0, 0.5, 0.5], ["I", "4i", 0.2827, 0, 0.7438], ["I", "8j", 0.2207, 0.3512, 0.723]], "relaxed_in": "r²SCAN+rVV10", "starting_structure": "a guess, made by putting other elements into another crystal's structure, with its cell estimated from like compounds, by learned potentials and a fit to DFT's volumes"}, "ground_state": {"method": "r²SCAN+rVV10", "program": "dft", "energy_above_hull_meV_per_atom": 78, "magnetic_order": "none"}, "notes_on_the_results": {"notes": ["By Löwdin's projections, I1's p orbital along the axis of Vzz holds 1.91 electrons, and the two across it 1.92 each on average; I2's p orbital along the axis of Vzz holds 1.91 electrons, and the two across it 1.92 each on average. These counts move charge from anions to cations, so they compare only between sites with like neighbours, and to about 0.03 electron. In our tests an imbalance of under 0.2 electron followed the gradient poorly."]}, "run_times": {"this_property": ["r²SCAN+rVV10 single point with electric field gradients (12 atoms, 4×4×4 k-mesh): 26 s on 16 vCPUs (Intel Xeon).", "r²SCAN+rVV10 single point (12 atoms, 4×4×4 k-mesh): 40 s on 16 vCPUs (Intel Xeon).", "Together these used 18 vCPU-minutes."]}}